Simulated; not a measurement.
{"material": "Tl(0001) on Si-ended W₅Si₃(110) (W₅Si₃ structure)", "family": "metal films on silicides and a germanide", "design": {"metal": "Tl(0001)", "substrate": "W5Si3(110):Si"}, "interface": "Tl(0001) on Si-ended W₅Si₃(110) (W₅Si₃ structure)", "metal_structure": "hcp", "model": "A clean film on a clean face, at 0 K. It is strained to a common cell with at least six of its atoms to a layer, and never to a smaller one or a multiple of that, even where the two lattices match, so it usually meets the face at many different sites. The work of adhesion is the work to part them, or twice the metal's surface energy if that is less. The contact angle follows from it by the Young–Dupré equation.", "method": "r²SCAN+rVV10 with PAW at 450 eV, in the DFT code. The learned potential PET-MAD searched for the face's reconstruction and the film's placing, and DFT relaxed the lowest that it found, with the ceramic's lower half held and the film's outer layers rigid. There is no dipole correction. Each material's crystal and surface energy, and an insulator's band edges, were calculated once beforehand, and aren't among this design's timed runs.", "check_against_measurements": {"summary": "No measurement of wetting was found for these crystals, so the values are unchecked. On insulating oxides and halides, the same method's changes were 0.73 J/m² off, against 0.84 for predicting none.", "properties": {}}, "known_limit": "The work to part is the strained film's, while the metal's surface energy is the unstrained one. The contact angle, the cap on the work of adhesion and any interface energy therefore mix the two, and may be biased where the strain changes the film's area by over 5%, as it does in this cell. The size of that bias wasn't calculated.", "warnings": ["This face's ending names its highest atoms, or an ionic crystal's highest cation, which needn't make up its whole outer plane."], "work_of_adhesion_J_per_m2": 0.94, "work_to_part_J_per_m2": 1.15, "work_to_part_before_sides_relax_J_per_m2": 1.27, "work_to_part_by_PET_MAD_J_per_m2": 0.76, "given_back_as_sides_relax_J_per_m2": {"film": 0.11, "ceramic": 0.01}, "contact_angle_degrees": 0, "metal_surface_energy_J_per_m2": 0.47, "ceramic_surface_energy_mean_of_both_faces_J_per_m2": 2.75, "first_layer_above_highest_ceramic_atom_angstrom": 2.15, "first_layer_to_nearest_ceramic_atom": {"Tl–W": {"least_angstrom": 3.09, "mean_angstrom": 3.68, "film_atoms": 12, "film_atoms_near_the_least": 5, "near_means_within_angstrom": 0.35}, "Tl–Si": {"least_angstrom": 2.75, "mean_angstrom": 2.99, "film_atoms": 12, "film_atoms_near_the_least": 8, "near_means_within_angstrom": 0.35}}, "in_the_top_angstrom_of_a_cell_of_the_bare_face": "3 Si", "area_angstrom2": 133.9, "film_principal_strains": [0.0438, 0.0139], "angle_as_laid_between_film_shortest_in_plane_bond_and_face_shortest_repeat_degrees": 9.2, "k_mesh": [4, 2, 1], "crystals": ["W₅Si₃ is indexed in I4/mcm, with a = 9.601 Å, c = 4.930 Å, as DFT relaxed it. It started from the Materials Project's entry mp-31219, which PET-MAD relaxed first."], "structure_relaxed_by_PET_MAD": {"cell_angstrom": [[-5.54, 4.634, 0.0], [-12.271, -13.903, 0.0], [0.0, 0.0, 34.358]], "elements": ["W", "W", "W", "W", "W", "W", "W", "W", "Si", "Si", "Si", "Si", "W", "W", "W", "W", "W", "W", "W", "W", "Si", "Si", "Si", "Si", "Si", "Si", "Si", "Si", "W", "W", "W", "W", "W", "W", "W", "W", "W", "W", "W", "W", "W", "W", "W", "W", "Si", "Si", "Si", "Si", "W", "W", "W", "W", "W", "W", "W", "W", "Si", "Si", "Si", "Si", "Si", "Si", "Si", "Si", "W", "W", "W", "W", "W", "W", "W", "W", "Si", "Si", "Si", "Si", "W", "W", "W", "W", "W", "W", "W", "W", "Si", "Si", "Si", "Si", "Si", "Si", "Si", "Si", "W", "W", "W", "W", "W", "W", "W", "W", "W", "W", "W", "W", "W", "W", "W", "W", "Si", "Si", "Si", "Si", "W", "W", "W", "W", "W", "W", "W", "W", "Si", "Si", "Si", "Si", "Si", "Si", "Si", "Si", "Tl", "Tl", "Tl", "Tl", "Tl", "Tl", "Tl", "Tl", "Tl", "Tl", "Tl", "Tl", "Tl", "Tl", "Tl", "Tl", "Tl", "Tl", "Tl", "Tl", "Tl", "Tl", "Tl", "Tl", "Tl", "Tl", "Tl", "Tl", "Tl", "Tl", "Tl", "Tl", "Tl", "Tl", "Tl", "Tl", "Tl", "Tl", "Tl", "Tl", "Tl", "Tl", "Tl", "Tl", "Tl", "Tl", "Tl", "Tl"], "positions_angstrom": [[-14.151, -5.353, 5.769], [-6.928, -5.353, 5.769], [-15.834, -9.987, 5.769], [-5.246, -0.719, 5.769], [-11.727, -6.233, 5.77], [-10.044, -1.599, 5.77], [-13.41, -10.868, 5.77], [-2.821, -1.599, 5.77], [-13.779, -8.111, 5.5], [-12.096, -3.477, 5.5], [-3.191, 1.157, 5.5], [-4.874, -3.477, 5.5], [-11.512, -8.934, 6.568], [-9.829, -4.3, 6.568], [-0.924, 0.335, 6.568], [-8.146, 0.335, 6.568], [-16.044, -7.289, 6.569], [-8.822, -7.289, 6.569], [-5.456, 1.98, 6.569], [-7.139, -2.654, 6.569], [-9.559, -9.644, 7.984], [-7.876, -5.01, 7.984], [-16.781, -9.644, 7.984], [-6.193, -0.375, 7.984], [-10.774, -6.577, 7.984], [-9.092, -1.943, 7.984], [-12.457, -11.211, 7.984], [-1.869, -1.943, 7.984], [-13.359, -6.959, 7.965], [-11.676, -2.325, 7.965], [-2.771, 2.309, 7.965], [-4.454, -2.325, 7.965], [-14.196, -9.26, 7.967], [-12.513, -4.625, 7.967], [-3.608, 0.009, 7.967], [-5.29, -4.625, 7.967], [-16.016, -7.298, 9.3], [-8.794, -7.298, 9.3], [-5.428, 1.971, 9.3], [-7.111, -2.663, 9.3], [-11.54, -8.922, 9.299], [-9.858, -4.288, 9.299], [-0.952, 0.346, 9.299], [-8.175, 0.346, 9.299], [-13.778, -8.109, 10.248], [-12.095, -3.475, 10.248], [-3.19, 1.16, 10.248], [-4.873, -3.475, 10.248], [-11.65, -6.26, 10.334], [-9.967, -1.626, 10.334], [-13.333, -10.895, 10.334], [-2.744, -1.626, 10.334], [-14.224, -5.326, 10.335], [-7.002, -5.326, 10.335], [-15.907, -9.96, 10.335], [-5.319, -0.691, 10.335], [-9.326, -5.793, 11.352], [-7.643, -1.159, 11.352], [-11.009, -10.427, 11.352], [-5.96, 3.476, 11.352], [-10.168, -8.11, 11.352], [-8.485, -3.476, 11.352], [-11.85, -12.744, 11.352], [-6.802, 1.159, 11.352], [-15.068, -7.64, 12.367], [-7.846, -7.642, 12.369], [-4.482, 1.626, 12.366], [-6.163, -3.008, 12.371], [-12.486, -8.577, 12.371], [-10.803, -3.943, 12.372], [-1.897, 0.689, 12.366], [-3.581, -3.945, 12.371], [-12.939, -5.795, 12.458], [-5.716, -5.795, 12.458], [-14.619, -10.424, 12.453], [-4.035, -1.166, 12.456], [-10.684, -6.609, 13.398], [-9.0, -1.975, 13.398], [-12.366, -11.242, 13.395], [-1.78, -1.976, 13.397], [-9.65, -9.608, 13.401], [-7.968, -4.971, 13.4], [-16.872, -9.609, 13.396], [-6.285, -0.34, 13.401], [-15.933, -7.332, 14.776], [-8.706, -7.329, 14.778], [-5.343, 1.942, 14.772], [-7.024, -2.694, 14.781], [-11.626, -8.894, 14.78], [-9.944, -4.256, 14.78], [-1.033, 0.375, 14.771], [-8.261, 0.377, 14.782], [-14.202, -9.271, 14.725], [-12.519, -4.635, 14.728], [-3.61, -0.003, 14.716], [-5.292, -4.638, 14.729], [-13.361, -6.947, 14.731], [-6.135, -6.947, 14.731], [-15.039, -11.584, 14.714], [-4.452, -2.315, 14.734], [-9.603, -9.632, 16.143], [-7.92, -4.987, 16.142], [-16.824, -9.622, 16.144], [-6.238, -0.354, 16.14], [-10.73, -6.599, 16.135], [-9.044, -1.949, 16.146], [-12.409, -11.229, 16.141], [-1.828, -1.961, 16.137], [-12.915, -5.795, 17.136], [-5.721, -5.787, 17.148], [-14.617, -10.438, 17.129], [-4.042, -1.151, 17.128], [-12.528, -8.574, 17.108], [-10.839, -3.919, 17.11], [-1.912, 0.691, 17.1], [-3.599, -3.935, 17.128], [-15.062, -7.638, 17.122], [-7.82, -7.651, 17.115], [-4.449, 1.633, 17.094], [-6.13, -3.027, 17.114], [-10.174, -8.105, 18.191], [-8.498, -3.473, 18.192], [-11.863, -12.74, 18.214], [-6.765, 1.149, 18.206], [-9.346, -5.789, 18.183], [-7.601, -1.168, 18.209], [-11.048, -10.414, 18.21], [-5.959, 3.478, 18.196], [-14.444, -8.971, 20.001], [-17.504, -6.658, 20.898], [-17.391, -10.286, 20.901], [-18.228, -13.82, 20.797], [-20.6, -7.964, 20.008], [-21.124, -11.441, 20.09], [-22.052, -14.786, 20.206], [-22.773, -18.158, 20.449], [-24.587, -12.529, 20.503], [-25.486, -16.052, 20.405], [-14.102, -5.497, 20.085], [-16.916, -3.041, 20.735], [-13.3, -7.467, 23.345], [-15.882, -5.015, 23.373], [-16.648, -8.475, 23.506], [-17.328, -12.146, 23.534], [-19.625, -6.218, 23.3], [-20.072, -9.697, 23.116], [-20.678, -13.274, 23.25], [-21.19, -16.726, 23.244], [-23.356, -11.089, 23.44], [-24.027, -14.572, 23.352], [-24.747, -17.988, 23.35], [-27.435, -15.494, 23.319], [-14.645, -8.944, 26.099], [-17.414, -6.627, 26.099], [-18.075, -10.103, 26.099], [-18.735, -13.579, 26.099], [-20.844, -7.786, 26.099], [-21.505, -11.262, 26.099], [-22.165, -14.737, 26.099], [-22.825, -18.213, 26.099], [-24.935, -12.42, 26.099], [-25.595, -15.896, 26.099], [-13.984, -5.468, 26.099], [-16.754, -3.151, 26.099], [-13.281, -7.4, 28.858], [-16.051, -5.082, 28.858], [-16.711, -8.558, 28.858], [-17.372, -12.034, 28.858], [-19.481, -6.241, 28.858], [-20.141, -9.717, 28.858], [-20.802, -13.192, 28.858], [-21.462, -16.668, 28.858], [-23.571, -10.875, 28.858], [-24.232, -14.351, 28.858], [-24.892, -17.827, 28.858], [-27.662, -15.51, 28.858]]}, "structure_relaxed_by_DFT": {"cell_angstrom": [[-5.54, 4.634, 0.0], [-12.271, -13.903, 0.0], [0.0, 0.0, 34.358]], "elements": ["W", "W", "W", "W", "W", "W", "W", "W", "Si", "Si", "Si", "Si", "W", "W", "W", "W", "W", "W", "W", "W", "Si", "Si", "Si", "Si", "Si", "Si", "Si", "Si", "W", "W", "W", "W", "W", "W", "W", "W", "W", "W", "W", "W", "W", "W", "W", "W", "Si", "Si", "Si", "Si", "W", "W", "W", "W", "W", "W", "W", "W", "Si", "Si", "Si", "Si", "Si", "Si", "Si", "Si", "W", "W", "W", "W", "W", "W", "W", "W", "Si", "Si", "Si", "Si", "W", "W", "W", "W", "W", "W", "W", "W", "Si", "Si", "Si", "Si", "Si", "Si", "Si", "Si", "W", "W", "W", "W", "W", "W", "W", "W", "W", "W", "W", "W", "W", "W", "W", "W", "Si", "Si", "Si", "Si", "W", "W", "W", "W", "W", "W", "W", "W", "Si", "Si", "Si", "Si", "Si", "Si", "Si", "Si", "Tl", "Tl", "Tl", "Tl", "Tl", "Tl", "Tl", "Tl", "Tl", "Tl", "Tl", "Tl", "Tl", "Tl", "Tl", "Tl", "Tl", "Tl", "Tl", "Tl", "Tl", "Tl", "Tl", "Tl", "Tl", "Tl", "Tl", "Tl", "Tl", "Tl", "Tl", "Tl", "Tl", "Tl", "Tl", "Tl", "Tl", "Tl", "Tl", "Tl", "Tl", "Tl", "Tl", "Tl", "Tl", "Tl", "Tl", "Tl"], "positions_angstrom": [[-14.151, -5.353, 5.769], [-6.928, -5.353, 5.769], [-15.834, -9.987, 5.769], [-5.246, -0.719, 5.769], [-11.727, -6.233, 5.77], [-10.044, -1.599, 5.77], [-13.41, -10.868, 5.77], [-2.821, -1.599, 5.77], [-13.779, -8.111, 5.5], [-12.096, -3.477, 5.5], [-3.191, 1.157, 5.5], [-4.874, -3.477, 5.5], [-11.512, -8.934, 6.568], [-9.829, -4.3, 6.568], [-0.924, 0.335, 6.568], [-8.146, 0.335, 6.568], [-16.044, -7.289, 6.569], [-8.822, -7.289, 6.569], [-5.456, 1.98, 6.569], [-7.139, -2.654, 6.569], [-9.559, -9.644, 7.984], [-7.876, -5.01, 7.984], [-16.781, -9.644, 7.984], [-6.193, -0.375, 7.984], [-10.774, -6.577, 7.984], [-9.092, -1.943, 7.984], [-12.457, -11.211, 7.984], [-1.869, -1.943, 7.984], [-13.359, -6.959, 7.965], [-11.676, -2.325, 7.965], [-2.771, 2.309, 7.965], [-4.454, -2.325, 7.965], [-14.196, -9.26, 7.967], [-12.513, -4.625, 7.967], [-3.608, 0.009, 7.967], [-5.29, -4.625, 7.967], [-16.016, -7.298, 9.3], [-8.794, -7.298, 9.3], [-5.428, 1.971, 9.3], [-7.111, -2.663, 9.3], [-11.54, -8.922, 9.299], [-9.858, -4.288, 9.299], [-0.952, 0.346, 9.299], [-8.175, 0.346, 9.299], [-13.778, -8.109, 10.248], [-12.095, -3.475, 10.248], [-3.19, 1.16, 10.248], [-4.873, -3.475, 10.248], [-11.65, -6.26, 10.334], [-9.967, -1.626, 10.334], [-13.333, -10.895, 10.334], [-2.744, -1.626, 10.334], [-14.224, -5.326, 10.335], [-7.002, -5.326, 10.335], [-15.907, -9.96, 10.335], [-5.319, -0.691, 10.335], [-9.326, -5.793, 11.352], [-7.643, -1.159, 11.352], [-11.009, -10.427, 11.352], [-5.96, 3.476, 11.352], [-10.168, -8.11, 11.352], [-8.485, -3.476, 11.352], [-11.85, -12.744, 11.352], [-6.802, 1.159, 11.352], [-15.065, -7.643, 12.362], [-7.843, -7.646, 12.363], [-4.476, 1.624, 12.358], [-6.157, -3.01, 12.362], [-12.495, -8.576, 12.361], [-10.812, -3.94, 12.361], [-1.906, 0.692, 12.357], [-3.588, -3.94, 12.362], [-12.94, -5.794, 12.467], [-5.714, -5.791, 12.466], [-14.618, -10.419, 12.464], [-4.032, -1.158, 12.467], [-10.692, -6.608, 13.382], [-9.007, -1.973, 13.387], [-12.372, -11.243, 13.383], [-1.782, -1.978, 13.384], [-9.651, -9.609, 13.387], [-7.962, -4.974, 13.382], [-16.87, -9.609, 13.383], [-6.282, -0.341, 13.387], [-15.936, -7.332, 14.748], [-8.711, -7.318, 14.746], [-5.349, 1.932, 14.743], [-7.03, -2.691, 14.743], [-11.626, -8.875, 14.748], [-9.942, -4.262, 14.744], [-1.037, 0.386, 14.738], [-8.264, 0.373, 14.749], [-14.199, -9.272, 14.747], [-12.525, -4.638, 14.742], [-3.609, -0.008, 14.739], [-5.297, -4.642, 14.746], [-13.364, -6.938, 14.744], [-6.13, -6.943, 14.742], [-15.049, -11.575, 14.727], [-4.452, -2.31, 14.746], [-9.615, -9.617, 16.11], [-7.925, -4.992, 16.115], [-16.839, -9.62, 16.119], [-6.245, -0.348, 16.122], [-10.73, -6.595, 16.116], [-9.039, -1.959, 16.12], [-12.41, -11.227, 16.111], [-1.827, -1.966, 16.107], [-12.931, -5.797, 17.128], [-5.718, -5.788, 17.138], [-14.633, -10.447, 17.1], [-4.041, -1.148, 17.123], [-12.53, -8.574, 17.077], [-10.838, -3.915, 17.061], [-1.915, 0.705, 17.059], [-3.617, -3.93, 17.079], [-15.058, -7.646, 17.08], [-7.808, -7.663, 17.067], [-4.452, 1.624, 17.061], [-6.134, -3.026, 17.058], [-10.165, -8.108, 18.164], [-8.486, -3.48, 18.154], [-11.866, -12.739, 18.176], [-6.8, 1.17, 18.181], [-9.329, -5.791, 18.151], [-7.62, -1.162, 18.188], [-11.032, -10.417, 18.172], [-5.977, 3.477, 18.158], [-14.417, -9.021, 19.874], [-17.507, -6.662, 20.751], [-17.511, -10.198, 20.795], [-18.451, -13.764, 20.727], [-20.72, -8.023, 19.94], [-21.385, -11.485, 19.993], [-22.133, -14.791, 20.133], [-22.852, -18.184, 20.337], [-24.661, -12.525, 20.469], [-25.468, -16.048, 20.32], [-14.043, -5.535, 20.026], [-16.893, -3.069, 20.662], [-13.277, -7.39, 23.2], [-15.865, -5.005, 23.184], [-16.562, -8.437, 23.287], [-17.228, -12.139, 23.273], [-19.638, -6.172, 23.041], [-20.044, -9.675, 22.92], [-20.716, -13.181, 23.085], [-21.298, -16.674, 23.118], [-23.386, -11.03, 23.245], [-24.054, -14.492, 23.204], [-24.759, -17.921, 23.176], [-27.452, -15.449, 23.15], [-14.608, -8.971, 25.821], [-17.378, -6.654, 25.821], [-18.038, -10.129, 25.821], [-18.698, -13.605, 25.821], [-20.808, -7.812, 25.821], [-21.468, -11.288, 25.821], [-22.129, -14.764, 25.821], [-22.789, -18.239, 25.821], [-24.898, -12.446, 25.821], [-25.559, -15.922, 25.821], [-13.948, -5.495, 25.821], [-16.718, -3.178, 25.821], [-13.245, -7.426, 28.579], [-16.014, -5.109, 28.579], [-16.675, -8.584, 28.579], [-17.335, -12.06, 28.579], [-19.444, -6.267, 28.579], [-20.105, -9.743, 28.579], [-20.765, -13.219, 28.579], [-21.425, -16.695, 28.579], [-23.535, -10.902, 28.579], [-24.195, -14.377, 28.579], [-24.856, -17.853, 28.579], [-27.625, -15.536, 28.579]]}, "work_of_adhesion_is_capped": "The calculated work to part is larger than the metal's own work of cohesion, so the work of adhesion is the latter. The work to part is the interface's, and a margin of under about 0.1 J/m² doesn't settle which would break first.", "run_times": ["search of a film's placings with PET-MAD (176 atoms): 94 s on 16 vCPUs (Intel Xeon).", "r²SCAN+rVV10 relaxation of a slab (176 atoms): 361 s on 60 vCPUs (Intel Xeon).", "r²SCAN+rVV10 relaxation of a slab, 4 runs (48 to 128 atoms): 112 to 421 s each on 16 vCPUs (AMD EPYC, Intel Xeon)."]}